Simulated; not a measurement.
{"formula": "Ba4As2O", "space_group": "I4mm", "property": "electronic permittivity and Born charges", "method": {"name": "HSE06 perturbation theory, with the ions held, on the structure from r²SCAN+rVV10", "program": "dft", "known_error": "In our tests of HSE06 on 19 crystals without moments, the electronic permittivity was typically 2% from the measured one, and at worst 35% too low."}, "notes": ["The indices and the reflectance, at normal incidence, hold well below the gap and above the vibrations, and the polarisability is by Clausius and Mossotti's relation. A single permittivity is a mean over directions, and the single index and the reflectance follow from the mean electronic permittivity. The principal indices are listed lowest first, and the birefringence is their spread.", "Tensors have x along a and y in the plane of a and b, and a Born tensor is that of the atom at its site's listed position, with a row for each direction of the field. An element's sites are numbered in the structure's order.", "The structure's stability wasn't tested in HSE06."], "caution": "Some of these results are doubtful; see the notes after them.", "structure": {"cell": {"a": 5.103, "c": 17.462}, "sites": [["Ba", "2a", 0, 0, 0], ["Ba", "2a", 0, 0, 0.354], ["Ba", "4b", 0, 0.5, 0.1724], ["As", "2a", 0, 0, 0.5366], ["As", "2a", 0, 0, 0.8075], ["O", "2a", 0, 0, 0.1531]], "relaxed_in": "r²SCAN+rVV10", "starting_structure": "a guess, made by putting other elements into another crystal's structure, and relaxing or resizing it with learned potentials"}, "values": {"electronic_permittivity": 7.3, "refractive_index": 2.7, "principal_refractive_indices": [2.668, 2.718, 2.718], "birefringence": 0.05, "reflectance_below_the_gap": 0.211, "electronic_polarisability_Å3_per_formula_unit": 36.8, "electronic_permittivity_tensor": [[7.39, 0, 0], [0, 7.39, 0], [0, 0, 7.12]], "born_charges_e": [{"site": "Ba1", "mean": 2.6, "tensor": [[2.55, 0, 0], [0, 2.55, 0], [0, 0, 2.71]]}, {"site": "Ba2", "mean": 2.46, "tensor": [[2.44, 0, 0], [0, 2.44, 0], [0, 0, 2.52]]}, {"site": "Ba3", "mean": 2.62, "tensor": [[2.8, 0, 0], [0, 2.71, 0], [0, 0, 2.34]]}, {"site": "As1", "mean": -3.57, "tensor": [[-3.49, 0, 0], [0, -3.49, 0], [0, 0, -3.72]]}, {"site": "As2", "mean": -3.57, "tensor": [[-3.64, 0, 0], [0, -3.64, 0], [0, 0, -3.42]]}, {"site": "O", "mean": -3.17, "tensor": [[-3.37, 0, 0], [0, -3.37, 0], [0, 0, -2.77]]}]}, "ground_state": {"method": "r²SCAN+rVV10", "program": "dft", "energy_above_hull_meV_per_atom": 0, "magnetic_order": "none"}, "notes_on_the_results": {"notes": ["Those differ slightly, which adds to the error of any difference between the runs, and can by itself fail a check.", "The field's first k-mesh was too coarse, so HSE06's response is from a finer one.", "Where the gap without exact exchange is narrow or closed, as it is here, HSE06's electronic permittivity can be far off.", "The remaining notes are on the crystal's structure and ground state.", "At its size, the gap in r²SCAN+rVV10 is typically 20 to 40% too narrow, by our tests, and can be under half the real one."]}, "run_times": {"this_property": ["HSE06 single point (7 atoms, 36 k-points): 10 s on 16 vCPUs (AMD EPYC).", "HSE06 DFPT permittivity and Born charges with their ground state (7 atoms, 36 k-points): 9.8 min on 16 vCPUs (AMD EPYC).", "r²SCAN DFPT permittivity and Born charges with their ground state (7 atoms, 36 k-points): 67 s on 4 vCPUs (AMD EPYC).", "r²SCAN DFPT permittivity and Born charges with their ground state (7 atoms, 100 k-points, further k-points of its own for the field's response): 31 s on 16 vCPUs (AMD EPYC).", "HSE06 DFPT permittivity and Born charges with their ground state (7 atoms, 147 k-points, further k-points of its own for the field's response): 5.5 min on 32 vCPUs (Intel Xeon).", "Together these used 5.8 vCPU-hours."]}}